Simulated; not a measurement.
{"material": "amorphous B₀.₇Dy₀.₃O₁.₅ on Si", "family": "amorphous insulators on silicon, germanium and other cubic channels", "design": {"channel": "Si", "host": "B", "guest": "Dy", "share": 0.3, "nitrogen": 0}, "what": "one periodic stack of amorphous B₀.₇Dy₀.₃O₁.₅ and Si(001), with two interfaces", "formula": "Dy15B35O91Si88", "method": "A stack is periodic, with two abrupt interfaces on Si(001), and has no native oxide, interlayer, hydrogen or fixed charge. The insulator has just enough extra anions to take the electrons of the faces' cut bonds. The insulator was melted and quenched between the faces by the learned potential PET-MAD, with every mass set to 25 u, under restraints that keep the channel whole, its back bonds free of anions, the anions apart and the film unpolarised. Then r²SCAN relaxed it for up to about eight steps at one k-point, with the channel's inner planes held, and lined up the two sides by the potentials at their atoms. The insulator's edges are medians over 6 cells of the glass alone, which PET-MAD quenched and r²SCAN relaxed. They are from PBE0 with 1/ε∞ of exact exchange, in one snapshot of PET-MAD's zero-point and 300 K vibrations. The channel's edges are HSE06's at r²SCAN's lattice, with the valence edge raised as spin–orbit coupling raises r²SCAN's. The code is our DFT code, but for the channel's lattice and spin–orbit shift and the glass's ε∞, which are VASP's.", "check_against_measurements": {"summary": "This method failed its check, against internal photoemission from one group on 12 channels and photoemission from seven groups on silicon. Between channels, a change in the insulator's conduction edge over the channel's valence edge was 0.68 eV off (root mean square), where 0.5 was allowed and predicting no change gives 0.70. A change of insulator was 0.69 eV off for electrons, against 0.64, and 0.87 for holes, against 0.92. Without silica, both were about twice as far off as predicting no change. Against internal photoemission, the conduction edges of insulators other than silica lay 0.5 eV too low on silicon, on average, and 0.5 eV too high on germanium. Barriers for holes were 0.7 eV too high on average, and Al₂O₃'s and HfO₂'s on silicon 0.9 to 2.3 eV too high. Nine of the alloy channels weren't compared, SiGe among them. The channel's gap, which the barrier for electrons subtracts, is unchecked, as are the density, the permittivity and the bonds.", "properties": {}}, "known_limit": "Where our DFT code holds a lanthanide's 4f shell in the core, it uses pslibrary's PAW files with an added f projector. That projector was set by agreement with VASP, so a repeat in VASP isn't wholly independent.", "caveats": ["The potential feels no long-range field, and it sets where the ions near the interface end up, and so the interface's dipole. Melting eight pairs again in r²SCAN moved their mean barriers by up to 0.7 eV, and the standard errors leave that out.", "A stack has a gap if r²SCAN gives it over 0.3 eV at its one k-point. The others are averaged in, and the mean is unsound if they are the majority.", "The learned potential treated Dy as Y. DFT has Dy with its 4f shell in the core, so the edges leave out any 4f levels.", "By our own rule, a cell is partly crystallised if its cations' strongest Bragg peak is over half a perfect crystal's. Glassy ones have 0.15 to 0.4 of it, and some lie between.", "The hybrid's gaps of these glasses can miss those of real films by about 2 eV either way. Silica's is 9.9 eV against a measured 8.9 (Afanas'ev and Stesmans, 2000)."], "this_stack": {"electron_barrier_ev": 2.159, "hole_barrier_ev": 4.799, "r2scan_gap_at_one_k_point_ev": 1.109}, "mean_of_all_stacks": {"electron_barrier_ev": 2.708, "hole_barrier_ev": 4.253, "percent_with_a_gap": 100.0}, "partly_crystallised": false, "strongest_bragg_peak_of_the_cations": 0.126, "mean_atom_of_the_channel_faces": {"bonds_to_insulator_anions": 2.0, "bonds_to_insulator_cations": 0.0, "bonds_along_the_face": 0.0, "share_with_under_four_bonds": 0.0}, "largest_force_left_ev_angstrom": 0.084, "quench_ps": 14.4, "structure_from_learned_potential": {"lattice_angstrom": [[10.88, 0.0, 0.0], [0.0, 10.88, 0.0], [0.0, 0.0, 32.349]], "sites_fractional": [["Si", 0.9841, 0.9814, 0.4167], ["Si", 0.2681, 0.2769, 0.423], ["Si", 0.9793, 0.4785, 0.4245], ["Si", 0.2783, 0.7845, 0.4255], ["Si", 0.4942, 0.9879, 0.4192], ["Si", 0.7725, 0.2729, 0.4198], ["Si", 0.4796, 0.4848, 0.4263], ["Si", 0.7727, 0.78, 0.4223], ["Si", 0.1225, 0.3774, 0.3802], ["Si", 0.3762, 0.1306, 0.3811], ["Si", 0.1315, 0.8737, 0.3784], ["Si", 0.3783, 0.6316, 0.3833], ["Si", 0.6235, 0.3815, 0.3813], ["Si", 0.8759, 0.1285, 0.3776], ["Si", 0.6281, 0.8744, 0.3769], ["Si", 0.8761, 0.6264, 0.3824], ["Si", 0.0035, 0.2516, 0.3364], ["Si", 0.2523, 0.0045, 0.3373], ["Si", 0.0023, 0.7472, 0.3377], ["Si", 0.2509, 0.5053, 0.339], ["Si", 0.5027, 0.2525, 0.3379], ["Si", 0.7499, 0.0034, 0.3359], ["Si", 0.5005, 0.748, 0.337], ["Si", 0.7501, 0.5042, 0.3382], ["Si", 0.125, 0.125, 0.2943], ["Si", 0.375, 0.375, 0.2943], ["Si", 0.125, 0.625, 0.2943], ["Si", 0.375, 0.875, 0.2943], ["Si", 0.625, 0.125, 0.2943], ["Si", 0.875, 0.375, 0.2943], ["Si", 0.625, 0.625, 0.2943], ["Si", 0.875, 0.875, 0.2943], ["Si", 0.0, 0.0, 0.2522], ["Si", 0.25, 0.25, 0.2522], ["Si", 0.0, 0.5, 0.2522], ["Si", 0.25, 0.75, 0.2522], ["Si", 0.5, 0.0, 0.2522], ["Si", 0.75, 0.25, 0.2522], ["Si", 0.5, 0.5, 0.2522], ["Si", 0.75, 0.75, 0.2522], ["Si", 0.125, 0.375, 0.2102], ["Si", 0.375, 0.125, 0.2102], ["Si", 0.125, 0.875, 0.2102], ["Si", 0.375, 0.625, 0.2102], ["Si", 0.625, 0.375, 0.2102], ["Si", 0.875, 0.125, 0.2102], ["Si", 0.625, 0.875, 0.2102], ["Si", 0.875, 0.625, 0.2102], ["Si", 0.0, 0.25, 0.1682], ["Si", 0.25, 0.0, 0.1682], ["Si", 0.0, 0.75, 0.1682], ["Si", 0.25, 0.5, 0.1682], ["Si", 0.5, 0.25, 0.1682], ["Si", 0.75, 0.0, 0.1682], ["Si", 0.5, 0.75, 0.1682], ["Si", 0.75, 0.5, 0.1682], ["Si", 0.125, 0.125, 0.1261], ["Si", 0.375, 0.375, 0.1261], ["Si", 0.125, 0.625, 0.1261], ["Si", 0.375, 0.875, 0.1261], ["Si", 0.625, 0.125, 0.1261], ["Si", 0.875, 0.375, 0.1261], ["Si", 0.625, 0.625, 0.1261], ["Si", 0.875, 0.875, 0.1261], ["Si", 0.0027, 0.9944, 0.0843], ["Si", 0.2539, 0.2492, 0.0851], ["Si", 0.9935, 0.5036, 0.086], ["Si", 0.2561, 0.748, 0.0832], ["Si", 0.4987, 0.9968, 0.0828], ["Si", 0.7533, 0.2489, 0.0849], ["Si", 0.5005, 0.496, 0.0846], ["Si", 0.7506, 0.752, 0.0835], ["Si", 0.1172, 0.3731, 0.0486], ["Si", 0.3768, 0.1275, 0.0412], ["Si", 0.133, 0.8758, 0.0416], ["Si", 0.3804, 0.6177, 0.0411], ["Si", 0.6293, 0.3742, 0.0435], ["Si", 0.8745, 0.1188, 0.0439], ["Si", 0.6189, 0.8647, 0.0401], ["Si", 0.8785, 0.6295, 0.0416], ["Si", 0.0188, 0.2301, 0.0059], ["Si", 0.2303, 0.0269, 0.9995], ["Si", 0.0339, 0.7253, 0.0011], ["Si", 0.2241, 0.5073, 0.0071], ["Si", 0.5328, 0.226, 0.0021], ["Si", 0.7312, 0.0119, 0.0035], ["Si", 0.521, 0.7155, 0.9954], ["Si", 0.7362, 0.5162, 0.0026], ["Dy", 0.2998, 0.9009, 0.5119], ["B", 0.7814, 0.9912, 0.7819], ["O", 0.3312, 0.9657, 0.7471], ["O", 0.5311, 0.2313, 0.4943], ["B", 0.2901, 0.5446, 0.8857], ["Dy", 0.6578, 0.688, 0.6184], ["O", 0.2957, 0.6603, 0.8703], ["O", 0.258, 0.8528, 0.6709], ["O", 0.5603, 0.8799, 0.6386], ["B", 0.7595, 0.6465, 0.7081], ["O", 0.1114, 0.8489, 0.8994], ["O", 0.5206, 0.5229, 0.4721], ["O", 0.6777, 0.9191, 0.7687], ["O", 0.3297, 0.2902, 0.9135], ["O", 0.5136, 0.8695, 0.726], ["O", 0.2195, 0.2341, 0.4687], ["Dy", 0.0405, 0.9663, 0.8383], ["B", 0.25, 0.9202, 0.6342], ["Dy", 0.6661, 0.8896, 0.5111], ["O", 0.228, 0.7565, 0.4708], ["O", 0.7954, 0.5416, 0.6036], ["O", 0.7234, 0.8039, 0.5677], ["O", 0.5586, 0.822, 0.8506], ["B", 0.3247, 0.4036, 0.9349], ["B", 0.8409, 0.4553, 0.6889], ["O", 0.5825, 0.0354, 0.4574], ["B", 0.4265, 0.1849, 0.5119], ["Dy", 0.3131, 0.8308, 0.9132], ["O", 0.9876, 0.7831, 0.9576], ["O", 0.3499, 0.2834, 0.526], ["O", 0.4966, 0.2824, 0.9567], ["O", 0.1458, 0.9365, 0.6146], ["O", 0.9751, 0.2944, 0.9622], ["Dy", 0.997, 0.6463, 0.6276], ["Dy", 0.4816, 0.4568, 0.5315], ["O", 0.633, 0.6152, 0.9863], ["O", 0.2838, 0.9751, 0.9577], ["O", 0.5308, 0.068, 0.6594], ["O", 0.0489, 0.1372, 0.8697], ["O", 0.1339, 0.89, 0.7306], ["O", 0.7984, 0.9614, 0.9616], ["B", 0.2067, 0.965, 0.7572], ["B", 0.2292, 0.2754, 0.5093], ["Dy", 0.0345, 0.065, 0.5806], ["B", 0.8999, 0.3892, 0.9436], ["O", 0.9315, 0.4153, 0.9057], ["O", 0.1338, 0.3078, 0.5319], ["O", 0.4377, 0.8243, 0.7922], ["O", 0.8475, 0.1756, 0.5942], ["B", 0.0069, 0.8399, 0.9202], ["O", 0.9589, 0.1294, 0.5148], ["O", 0.2579, 0.4063, 0.9702], ["B", 0.7777, 0.1279, 0.6236], ["B", 0.8606, 0.5684, 0.833], ["O", 0.5202, 0.5537, 0.7837], ["O", 0.1172, 0.6592, 0.5717], ["B", 0.6409, 0.1671, 0.7877], ["Dy", 0.0718, 0.4924, 0.5297], ["O", 0.9099, 0.9167, 0.5692], ["O", 0.1332, 0.6158, 0.9886], ["O", 0.678, 0.0887, 0.5203], ["B", 0.4278, 0.5082, 0.7625], ["O", 0.0994, 0.2239, 0.6221], ["O", 0.9625, 0.5181, 0.8267], ["O", 0.0404, 0.5262, 0.4661], ["O", 0.7599, 0.6252, 0.8369], ["O", 0.6315, 0.1178, 0.9909], ["B", 0.4436, 0.8642, 0.8333], ["B", 0.0493, 0.0615, 0.4973], ["O", 0.3982, 0.0692, 0.5171], ["O", 0.671, 0.4092, 0.5584], ["O", 0.3603, 0.9728, 0.6215], ["O", 0.0573, 0.0359, 0.456], ["B", 0.2388, 0.6428, 0.5612], ["O", 0.239, 0.4782, 0.7035], ["O", 0.7262, 0.392, 0.6945], ["B", 0.8323, 0.8397, 0.5869], ["O", 0.8076, 0.4402, 0.9669], ["O", 0.7436, 0.2036, 0.659], ["O", 0.3788, 0.3366, 0.6685], ["O", 0.7838, 0.6931, 0.7465], ["O", 0.6602, 0.6547, 0.6857], ["O", 0.1589, 0.0211, 0.7887], ["O", 0.8873, 0.9331, 0.7885], ["B", 0.7813, 0.4657, 0.57], ["O", 0.5075, 0.1703, 0.8935], ["O", 0.1052, 0.5873, 0.7518], ["Dy", 0.9811, 0.7613, 0.7525], ["B", 0.5734, 0.1335, 0.8596], ["Dy", 0.6313, 0.7081, 0.7923], ["B", 0.4446, 0.7291, 0.5558], ["B", 0.6302, 0.9173, 0.7287], ["O", 0.3652, 0.9239, 0.8562], ["O", 0.7301, 0.0149, 0.6263], ["O", 0.8502, 0.7783, 0.6247], ["O", 0.8751, 0.3722, 0.437], ["O", 0.4409, 0.4275, 0.7293], ["O", 0.3691, 0.5082, 0.9175], ["O", 0.6966, 0.954, 0.6962], ["O", 0.7249, 0.2133, 0.4634], ["Dy", 0.8058, 0.2442, 0.5294], ["B", 0.0885, 0.338, 0.6189], ["O", 0.6341, 0.0231, 0.8624], ["O", 0.0747, 0.4534, 0.6152], ["O", 0.2802, 0.5365, 0.5444], ["O", 0.4871, 0.8194, 0.5312], ["O", 0.0621, 0.77, 0.8119], ["Dy", 0.0931, 0.2949, 0.8968], ["B", 0.6249, 0.1395, 0.4833], ["O", 0.8667, 0.5739, 0.6927], ["O", 0.5081, 0.6326, 0.5719], ["O", 0.5874, 0.1875, 0.7515], ["O", 0.1234, 0.132, 0.9904], ["B", 0.6446, 0.9759, 0.6564], ["B", 0.447, 0.2427, 0.9199], ["B", 0.4711, 0.9712, 0.6391], ["O", 0.8835, 0.4326, 0.5468], ["O", 0.7563, 0.111, 0.7913], ["B", 0.1536, 0.8288, 0.6924], ["O", 0.4531, 0.7643, 0.9555], ["O", 0.3048, 0.543, 0.771], ["O", 0.9133, 0.3571, 0.6753], ["O", 0.0652, 0.7462, 0.6839], ["B", 0.6263, 0.9044, 0.8746], ["O", 0.3172, 0.7447, 0.5648], ["O", 0.2003, 0.465, 0.8723], ["B", 0.3482, 0.414, 0.6982], ["B", 0.7997, 0.3019, 0.6742], ["Dy", 0.5452, 0.2536, 0.6924], ["O", 0.7082, 0.7532, 0.4655], ["B", 0.4231, 0.8893, 0.7549], ["O", 0.5819, 0.2012, 0.8248], ["B", 0.2111, 0.5365, 0.7399], ["Dy", 0.1511, 0.6027, 0.8213], ["O", 0.3691, 0.3834, 0.433], ["O", 0.8784, 0.8856, 0.4334], ["B", 0.7948, 0.9073, 0.9241], ["O", 0.386, 0.8946, 0.4396], ["O", 0.9016, 0.8909, 0.9018], ["O", 0.1368, 0.014, 0.5234], ["O", 0.6882, 0.862, 0.9075]]}, "structure_after_r2scan": {"lattice_angstrom": [[10.88, 0.0, 0.0], [0.0, 10.88, 0.0], [0.0, 0.0, 32.349]], "sites_fractional": [["Si", 0.9843, 0.9791, 0.4139], ["Si", 0.2664, 0.2764, 0.4204], ["Si", 0.9775, 0.475, 0.4228], ["Si", 0.2753, 0.7822, 0.4225], ["Si", 0.4912, 0.9859, 0.4175], ["Si", 0.7705, 0.2712, 0.4169], ["Si", 0.4783, 0.4829, 0.4237], ["Si", 0.7705, 0.7807, 0.4203], ["Si", 0.1209, 0.3767, 0.3789], ["Si", 0.3748, 0.1297, 0.3803], ["Si", 0.1304, 0.8721, 0.3764], ["Si", 0.3775, 0.6306, 0.3821], ["Si", 0.6222, 0.3806, 0.3799], ["Si", 0.876, 0.1275, 0.3765], ["Si", 0.6262, 0.8741, 0.3759], ["Si", 0.8743, 0.6252, 0.3823], ["Si", 0.0026, 0.2509, 0.3354], ["Si", 0.2521, 0.0036, 0.3363], ["Si", 0.0002, 0.7451, 0.3369], ["Si", 0.2504, 0.5043, 0.338], ["Si", 0.5015, 0.2513, 0.337], ["Si", 0.7493, 0.0025, 0.3352], ["Si", 0.4997, 0.7475, 0.3361], ["Si", 0.7501, 0.5037, 0.3375], ["Si", 0.125, 0.125, 0.2943], ["Si", 0.375, 0.375, 0.2943], ["Si", 0.125, 0.625, 0.2943], ["Si", 0.375, 0.875, 0.2943], ["Si", 0.625, 0.125, 0.2943], ["Si", 0.875, 0.375, 0.2943], ["Si", 0.625, 0.625, 0.2943], ["Si", 0.875, 0.875, 0.2943], ["Si", 0.0, 0.0, 0.2522], ["Si", 0.25, 0.25, 0.2522], ["Si", 0.0, 0.5, 0.2522], ["Si", 0.25, 0.75, 0.2522], ["Si", 0.5, 0.0, 0.2522], ["Si", 0.75, 0.25, 0.2522], ["Si", 0.5, 0.5, 0.2522], ["Si", 0.75, 0.75, 0.2522], ["Si", 0.125, 0.375, 0.2102], ["Si", 0.375, 0.125, 0.2102], ["Si", 0.125, 0.875, 0.2102], ["Si", 0.375, 0.625, 0.2102], ["Si", 0.625, 0.375, 0.2102], ["Si", 0.875, 0.125, 0.2102], ["Si", 0.625, 0.875, 0.2102], ["Si", 0.875, 0.625, 0.2102], ["Si", 0.0, 0.25, 0.1682], ["Si", 0.25, 0.0, 0.1682], ["Si", 0.0, 0.75, 0.1682], ["Si", 0.25, 0.5, 0.1682], ["Si", 0.5, 0.25, 0.1682], ["Si", 0.75, 0.0, 0.1682], ["Si", 0.5, 0.75, 0.1682], ["Si", 0.75, 0.5, 0.1682], ["Si", 0.125, 0.125, 0.1261], ["Si", 0.375, 0.375, 0.1261], ["Si", 0.125, 0.625, 0.1261], ["Si", 0.375, 0.875, 0.1261], ["Si", 0.625, 0.125, 0.1261], ["Si", 0.875, 0.375, 0.1261], ["Si", 0.625, 0.625, 0.1261], ["Si", 0.875, 0.875, 0.1261], ["Si", 0.0018, 0.9956, 0.0836], ["Si", 0.2537, 0.2494, 0.0848], ["Si", 0.9926, 0.5039, 0.0859], ["Si", 0.2544, 0.7504, 0.0825], ["Si", 0.4982, 0.9974, 0.0823], ["Si", 0.7524, 0.2494, 0.0841], ["Si", 0.5007, 0.4961, 0.0839], ["Si", 0.7507, 0.7517, 0.0832], ["Si", 0.1158, 0.3733, 0.0484], ["Si", 0.375, 0.1278, 0.0397], ["Si", 0.1313, 0.879, 0.0394], ["Si", 0.3801, 0.6198, 0.0405], ["Si", 0.6291, 0.3743, 0.0414], ["Si", 0.8738, 0.1193, 0.0423], ["Si", 0.6191, 0.8653, 0.0395], ["Si", 0.877, 0.6279, 0.0404], ["Si", 0.0169, 0.2336, 0.0046], ["Si", 0.2271, 0.0327, 0.9968], ["Si", 0.0324, 0.7251, 0.0004], ["Si", 0.2216, 0.5105, 0.0077], ["Si", 0.5323, 0.2241, 0.0005], ["Si", 0.7295, 0.0119, 0.002], ["Si", 0.5215, 0.717, 0.9948], ["Si", 0.7346, 0.5176, 0.0001], ["Dy", 0.298, 0.8953, 0.5087], ["B", 0.7722, 0.9622, 0.7836], ["O", 0.3111, 0.9467, 0.7512], ["O", 0.5262, 0.2289, 0.4913], ["B", 0.2937, 0.5411, 0.8875], ["Dy", 0.6545, 0.6773, 0.6168], ["O", 0.3052, 0.6555, 0.8708], ["O", 0.2436, 0.8455, 0.6699], ["O", 0.5535, 0.8679, 0.6358], ["B", 0.7583, 0.6358, 0.7091], ["O", 0.114, 0.8404, 0.8979], ["O", 0.5207, 0.521, 0.4698], ["O", 0.6752, 0.8919, 0.7648], ["O", 0.3175, 0.2864, 0.915], ["O", 0.4972, 0.8815, 0.7237], ["O", 0.2138, 0.2343, 0.466], ["Dy", 0.041, 0.9628, 0.8395], ["B", 0.2381, 0.9097, 0.6325], ["Dy", 0.669, 0.8887, 0.5104], ["O", 0.2246, 0.7538, 0.468], ["O", 0.7874, 0.5271, 0.6042], ["O", 0.7165, 0.786, 0.5653], ["O", 0.5601, 0.8134, 0.85], ["B", 0.3216, 0.4008, 0.9362], ["B", 0.8253, 0.4436, 0.6841], ["O", 0.5793, 0.0309, 0.4562], ["B", 0.4215, 0.1826, 0.5089], ["Dy", 0.3153, 0.833, 0.9135], ["O", 0.9841, 0.7778, 0.9557], ["O", 0.3448, 0.2809, 0.523], ["O", 0.4925, 0.2768, 0.9543], ["O", 0.1346, 0.9273, 0.6125], ["O", 0.968, 0.3013, 0.9615], ["Dy", 0.9939, 0.6331, 0.6266], ["Dy", 0.4797, 0.4518, 0.5279], ["O", 0.6314, 0.6164, 0.9835], ["O", 0.2803, 0.9842, 0.9538], ["O", 0.5215, 0.0561, 0.6555], ["O", 0.058, 0.136, 0.8683], ["O", 0.1142, 0.8874, 0.7281], ["O", 0.7924, 0.961, 0.9589], ["B", 0.1855, 0.9589, 0.7566], ["B", 0.2237, 0.2714, 0.5068], ["Dy", 0.0236, 0.0531, 0.5768], ["B", 0.8925, 0.3907, 0.9403], ["O", 0.9251, 0.4047, 0.9012], ["O", 0.1278, 0.3013, 0.53], ["O", 0.4444, 0.8138, 0.7907], ["O", 0.8372, 0.1633, 0.5887], ["B", 0.0095, 0.837, 0.9195], ["O", 0.9558, 0.1204, 0.5104], ["O", 0.2525, 0.4091, 0.9703], ["B", 0.7626, 0.1192, 0.6172], ["B", 0.8609, 0.5596, 0.8376], ["O", 0.5244, 0.5427, 0.779], ["O", 0.1163, 0.6512, 0.572], ["B", 0.6285, 0.1368, 0.788], ["Dy", 0.069, 0.4869, 0.5282], ["O", 0.8951, 0.9077, 0.5622], ["O", 0.1332, 0.6175, 0.9867], ["O", 0.6757, 0.0901, 0.5183], ["B", 0.428, 0.4954, 0.7605], ["O", 0.0862, 0.2108, 0.619], ["O", 0.9686, 0.5367, 0.8261], ["O", 0.0385, 0.5197, 0.4652], ["O", 0.752, 0.5989, 0.8409], ["O", 0.6308, 0.117, 0.9874], ["B", 0.4459, 0.8539, 0.8322], ["B", 0.0499, 0.0544, 0.4942], ["O", 0.3917, 0.067, 0.5136], ["O", 0.6677, 0.4029, 0.5554], ["O", 0.3509, 0.9558, 0.6193], ["O", 0.0637, 0.0273, 0.4533], ["B", 0.237, 0.6374, 0.5595], ["O", 0.2282, 0.4521, 0.7064], ["O", 0.7078, 0.3843, 0.6889], ["B", 0.8266, 0.8265, 0.5823], ["O", 0.8005, 0.4502, 0.9608], ["O", 0.7158, 0.2044, 0.6487], ["O", 0.36, 0.3018, 0.6726], ["O", 0.7867, 0.668, 0.7488], ["O", 0.6625, 0.6614, 0.6865], ["O", 0.1323, 0.0273, 0.7842], ["O", 0.8756, 0.9033, 0.7937], ["B", 0.7764, 0.4565, 0.5689], ["O", 0.4813, 0.162, 0.8907], ["O", 0.1051, 0.5757, 0.7532], ["Dy", 0.9825, 0.745, 0.7553], ["B", 0.5548, 0.115, 0.8611], ["Dy", 0.6365, 0.6906, 0.7949], ["B", 0.4432, 0.726, 0.5538], ["B", 0.6198, 0.9081, 0.7263], ["O", 0.3654, 0.9154, 0.8534], ["O", 0.7227, 0.0044, 0.6235], ["O", 0.8517, 0.7674, 0.6197], ["O", 0.8729, 0.3686, 0.4358], ["O", 0.4353, 0.409, 0.7288], ["O", 0.374, 0.5006, 0.9178], ["O", 0.6863, 0.946, 0.6936], ["O", 0.7201, 0.2101, 0.4603], ["Dy", 0.8078, 0.2425, 0.5235], ["B", 0.0806, 0.3254, 0.6171], ["O", 0.6232, 0.0132, 0.8709], ["O", 0.073, 0.4415, 0.6139], ["O", 0.2772, 0.5325, 0.5414], ["O", 0.4867, 0.817, 0.5296], ["O", 0.0868, 0.7746, 0.8093], ["Dy", 0.094, 0.2894, 0.9005], ["B", 0.6207, 0.1369, 0.4811], ["O", 0.8582, 0.5586, 0.6908], ["O", 0.5053, 0.628, 0.5699], ["O", 0.5839, 0.1608, 0.7503], ["O", 0.1214, 0.1397, 0.985], ["B", 0.6353, 0.9671, 0.6536], ["B", 0.4336, 0.235, 0.9197], ["B", 0.462, 0.9567, 0.6364], ["O", 0.8807, 0.4292, 0.5462], ["O", 0.743, 0.0802, 0.7934], ["B", 0.1389, 0.8212, 0.6913], ["O", 0.4566, 0.7683, 0.9541], ["O", 0.307, 0.5334, 0.7703], ["O", 0.8917, 0.3467, 0.6665], ["O", 0.055, 0.7328, 0.6839], ["B", 0.6267, 0.8907, 0.8766], ["O", 0.3149, 0.7401, 0.5618], ["O", 0.1981, 0.4665, 0.8746], ["B", 0.3355, 0.3859, 0.7009], ["B", 0.7758, 0.2982, 0.665], ["Dy", 0.536, 0.2332, 0.6926], ["O", 0.7079, 0.7556, 0.4643], ["B", 0.4131, 0.882, 0.7553], ["O", 0.5617, 0.1678, 0.823], ["B", 0.2082, 0.5204, 0.7414], ["Dy", 0.1627, 0.603, 0.8227], ["O", 0.3675, 0.3822, 0.4314], ["O", 0.8772, 0.8858, 0.4308], ["B", 0.7989, 0.9015, 0.9229], ["O", 0.3822, 0.8927, 0.4372], ["O", 0.9088, 0.8967, 0.9009], ["O", 0.1343, 0.0081, 0.5217], ["O", 0.7025, 0.8402, 0.9044]]}, "definitions": "The barrier for holes is the channel's valence edge less the insulator's, and that for electrons is the insulator's conduction edge less the channel's. By our own rule, the glass's valence edge passes over one filled level for every 20 anions, which in oxides usually puts it 0.2 to 0.7 eV under the highest, and with nitrogen can put it further. Its conduction edge passes over up to as many empty levels that are spread over fewer than ten atoms.", "run_times": ["r²SCAN and HSE06 on the channel's crystal in our DFT code (8 atoms): 26 s on 16 vCPUs (Intel Xeon).", "melt, quench and vibrations of the glass with PET-MAD, 6 runs (125 atoms): 1,876 to 4,051 s each on 4 vCPUs (AMD EPYC, Intel Xeon).", "r²SCAN relaxation of the glass in our DFT code, 6 runs (125 atoms): 214 to 1,326 s each on 16 vCPUs (AMD EPYC, Intel Xeon).", "levels of the glass in our DFT code, once with HSE06 and twice with dielectric-dependent PBE0, 6 runs (125 atoms): 291 to 507 s each on 16 vCPUs (AMD EPYC, Intel Xeon).", "melt and quench of the insulator on the channel with PET-MAD, 10 runs (229 atoms): 967 to 2,724 s each on 16 vCPUs (AMD EPYC, Intel Xeon).", "r²SCAN relaxation of the stack in our DFT code, 10 runs (229 atoms): 106 to 432 s each on 16 vCPUs (AMD EPYC, Intel Xeon)."]}